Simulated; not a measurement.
{"formula": "Al2SbP", "space_group": "I-42d", "property": "dielectric response", "method": {"name": "r²SCAN perturbation theory for the field, and r²SCAN+rVV10 finite displacements for the vibrations, at 0 K", "program": "dft", "known_error": "In our tests against measurements, in r²SCAN, electronic permittivities of main-group and closed-shell compounds were typically 4% too high (65 crystals), and static ones under 20 were 4% off (85, mostly measured at room temperature)."}, "notes": ["In our tests on crystals that have gaps under 1.5 eV and no Pb or Bi, the electronic permittivity was up to 40% off.", "The indices and the reflectance, at normal incidence, hold well below the gap and above the vibrations, and the polarisability is by Clausius and Mossotti's relation. A single permittivity is a mean over directions, and the single index and the reflectance follow from the mean electronic permittivity. The principal indices are listed lowest first, and the birefringence is their spread.", "Tensors have x along a and y in the plane of a and b, and a Born tensor is that of the atom at its site's listed position, with a row for each direction of the field.", "The listed frequencies are harmonic, at Γ and transverse, with each degenerate set given once. Stability away from Γ wasn't calculated.", "The static permittivity is for a cell that keeps its shape, so it leaves out any part from a piezoelectric strain.", "The values leave out spin–orbit coupling.", "The remaining notes are on the crystal's structure and ground state.", "The gap in r²SCAN+rVV10 is typically 20 to 30% too narrow, by our tests."], "caution": "Some of these results are doubtful; see the notes after them.", "values": {"static_permittivity": 10.9, "electronic_permittivity": 9.05, "ionic_permittivity": 1.83, "refractive_index": 3.01, "principal_refractive_indices": [3.006, 3.009, 3.009], "birefringence": 0.003, "reflectance_below_the_gap": 0.251, "electronic_polarisability_Å3_per_formula_unit": 17.0, "static_permittivity_tensor": [[10.9, 0, 0], [0, 10.9, 0], [0, 0, 10.8]], "electronic_permittivity_tensor": [[9.06, 0, 0], [0, 9.06, 0], [0, 0, 9.04]], "born_charges_e": [{"site": "Al", "mean": 2.08, "tensor": [[2.12, 0, 0], [0, 2.09, -0.09], [0, -0.06, 2.03]]}, {"site": "Sb", "mean": -1.6, "tensor": [[-1.69, -0.02, 0], [0.02, -1.69, 0], [0, 0, -1.43]]}, {"site": "P", "mean": -2.55, "tensor": [[-2.52, -0.06, 0], [0.06, -2.52, 0], [0, 0, -2.62]]}], "infrared_active_frequencies_cm-1": [89, 143, 147, 230, 302, 318, 376, 417, 423], "permittivity_that_each_adds": [0.0, 0.0, 0.0, 0.03, 0.14, 0.17, 0.39, 0.67, 0.41], "other_optical_frequencies_cm-1": [117, 266, 324, 327, 378, 384], "highest_polar_longitudinal_frequency_cm-1": 452}, "structure": {"cell": {"a": 5.814, "c": 11.541}, "sites": [["Al", "8d", 0.2879, 0.25, 0.125], ["Sb", "4a", 0, 0, 0], ["P", "4b", 0, 0, 0.5]], "relaxed_in": "r²SCAN+rVV10", "starting_structure": "a calculated one from the Alexandria database"}, "ground_state": {"method": "r²SCAN+rVV10", "program": "dft", "energy_above_hull_meV_per_atom": 36, "magnetic_order": "none"}, "notes_on_the_results": {"notes": ["The least direct gap is only 1.46 eV in r²SCAN, whose gaps are usually too narrow, so the electronic permittivity and the figures that follow from it may be too large. In our tests r²SCAN's ε∞ was 7% above measurement in GaAs, but 29% in Cu₂O, whose band edge has d states.", "Of the 1.83 that the ions add to the mean permittivity, 0.67 comes from the vibration at 417 cm⁻¹ (kinetic energy 51% P and 49% Al), 0.41 from that at 423 cm⁻¹ (51% Al and 49% P) and 0.39 from that at 376 cm⁻¹ (49% Al and 49% P). The lowest vibration that adds 0.1 or more is at 302 cm⁻¹ (79% Al and 20% Sb), and adds 0.14. The polar vibrations' mean frequency, weighted by what each adds and taken over inverse squares, is 383 cm⁻¹. That leaves out those under 302 cm⁻¹, which together add only 0.04.", "The lowest optical vibration's kinetic energy is 76% Sb and 21% Al, and the highest one's 51% Al and 49% P."]}, "run_times": {"this_property": ["r²SCAN+rVV10 finite-difference Γ-point phonons with their ground state (8 atoms, 147 k-points): 46 s on 16 vCPUs (AMD EPYC).", "r²SCAN DFPT permittivity and Born charges with their ground state (8 atoms, 147 k-points, further k-points of its own for the field's response): 18 s on 16 vCPUs (AMD EPYC).", "Together these used 17 vCPU-minutes."]}}